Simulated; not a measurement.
{"molecule": "C(OH)", "what": "How hydroxocarbon ionises, takes up an electron and breaks into ions, in the gas", "formula": "CHO", "ligands": {"OH": "hydroxo"}, "about": "Each species is calculated as one molecule in vacuum, in its lowest form found. Molecules are chosen to fill series, and some have never been made.", "series": ["The ions of M(OH), in the gas", "The ions of CX, in the gas", "Ions by the loss of OH from M(OH), in the gas", "Ions by the loss of X from CX, in the gas"], "method": {"program": "PySCF 2.15.1, with density fitting. Our own code converges most of its orbitals, by direct minimisation, moves the atoms, and does some of its sums in a faster order.", "structures": "Relaxed in ωB97X-D3(BJ) and def2-TZVP (def2-SVP on C and H past 12 atoms), with core potentials beyond Kr, and with diffuse s and p functions for an anion. Differences of its forces gave the harmonic vibrations. Hirshfeld's charges and spins rest on spherical, spin-restricted Hartree–Fock atoms in their ground configurations, with fractional fillings.", "search": "A neutral's shapes, conformers and spins were searched with the learned potential OrbMol-v2, and then with DFT. Each ion was relaxed in its likely spins, first in def2-SVP, from the neutral's structure, from forms that the potential proposed and, with up to 8 atoms, from stretched and bent ones. It's the lowest form that any start reached, even if its bonds changed. Other isomers weren't searched for, and may lie lower.", "energies": "Differences of single points on those structures, with all electrons and scalar relativity (X2C), in x2c-TZVPPall with diffuse s, p and d functions (on H, x2c-TZVPall with a diffuse s). Each electronic state is the lowest found in ωB97X-D3(BJ), and the other methods start from it. Open shells are unrestricted, and so is a singlet where that was found to lower it. The main method is ωB97M-V, whose VV10 term is added after convergence, and B2GP-PLYP is a double hybrid. Each species has the spin that is lowest in ωB97M-V, unless all three other functionals put another lower. PBE0, and r²SCAN more so, tend to spread a hole or an extra electron too widely, which makes such ions too stable. An anion counts only if it holds its electron, in ωB97M-V and at its own structure, since the energy of one that doesn't depends on the basis.", "CCSD(T)": "On BHandHLYP's determinant of the same state, in x2c-QZVPPall with diffuse s to f functions (on H, x2c-TZVPPall with diffuse s and p). The empty orbitals are cut to the natural ones with fillings over about 10⁻⁴, and MP2 adds the rest. The valence is correlated, with the outer core of groups 1 to 12 and the filled d shell of groups 13 and 14. It isn't extrapolated to a complete basis.", "shared_terms": "Every method's value includes the same spin–orbit shift, from two-component X2C with Boettger's screening, in a split-valence basis, with 30% exact and 70% non-collinear Slater exchange, whose spin part is scaled where a transition metal's spin would otherwise change. In tests that scaling itself lowered a state by up to 0.14 eV (2% of an ionisation energy), and which states had it isn't recorded. The shift can also miss much of a degenerate level's lowering, which matters most in small radicals of heavy metals. Adiabatic values and thresholds are for 0 K, with the same unscaled zero-point energies. Vertical ones have none. An affinity is positive where the anion lies below the neutral.", "neutrals_whose_search_was_refined_in_PBE0-D3(BJ)_in_dft": ["OH"]}, "checks_against_measurements": ["On 58 measured vertical ionisation energies of main-group molecules (all closed-shell, and mostly halides, hydrides and organics), ωB97M-V is off by a mean of 0.14 eV (1.3%), which passes the limit of 3% that was set beforehand, as do its trends. It had no case like this one, so this counts as unchecked.", "On 34 measured adiabatic ionisation energies of main-group molecules (mostly small hydrides, halides and alkyls, and none of Ga, In, Sn or Zn), ωB97M-V is off by a mean of 0.16 eV (1.6%), which passes the limit of 3% that was set beforehand, as do its trends. It had no case like this one, so this counts as unchecked.", "On 16 measured thresholds of dissociative ionisation (of halomethanes, three hydrides and three carbonyls), ωB97M-V is off by a mean of 0.25 eV (2.1%), which passes the limit of 3% that was set beforehand, as do its trends. It had no case like this one, so this counts as unchecked.", "Vertical affinities and the other thresholds have no check of their own."], "check_of_the_search": "120 of these molecules, of up to 25 atoms, were drawn at random and calculated again from other starts, with twice the search. Of 63 main-group ones, 59 kept their ionisation energies and adiabatic affinity within 0.05 eV (about 0.5% of an ionisation energy), and in 1 a value changed by over 0.2 eV or only one search found the ion. Of 57 with a transition metal, 54 kept their ionisation energies and adiabatic affinity within 0.05 eV (about 0.5% of an ionisation energy), and in none a value changed by over 0.2 eV or only one search found the ion.", "check_in_a_second_code": "Psi4 1.11 repeated ωB97M-V's single points for 56 small molecules drawn at random, from its own first guess and with no search for the electronic state. Of 99 adiabatic ionisation energies and affinities, 88 agree within 0.02 eV (about 0.2% of an ionisation energy, or 1% of an affinity), and 9 differ by over 0.1 eV. In 8 of those Psi4's total energies are the higher, as they would be if it stopped in a higher state. The median difference is 0.3 meV. ", "ionisation": {"vertical_ionisation_energy": {"eV": {"ωB97M-V": 8.5, "PBE0-D3(BJ)": 8.8, "r²SCAN-D4": 8.83, "B2GP-PLYP-D3(BJ)": 8.61, "CCSD(T)": 8.46}, "agreement": "They agree on its sign, and span 0.37 eV (4% of ωB97M-V's).", "of_which_eV": {"spin–orbit": 0.0}}, "adiabatic_ionisation_energy": {"eV": {"ωB97M-V": 7.91, "PBE0-D3(BJ)": 8.19, "r²SCAN-D4": 8.24, "B2GP-PLYP-D3(BJ)": 8.02, "CCSD(T)": 7.94}, "agreement": "They agree on its sign, and span 0.33 eV (4% of ωB97M-V's).", "of_which_eV": {"zero-point": -0.02, "spin–orbit": 0.0}}, "the_ion's_relaxation_from_the_neutral's_structure_in_ωB97M-V_eV": -0.58, "the_orbital_that_is_emptied_in_ωB97M-V": {"percent_on": {"C 2p": 82, "O 2p": 8, "H 1s": 5}, "rms_radius_Å": 1.2, "without_that_electron_it_is_a": "singlet"}}, "attachment": {"notes": ["At the neutral's structure, C(OH)⁻ isn't bound in these calculations, so no vertical affinity is given.", "The lowest form found of C(OH)⁻ doesn't hold its electron in ωB97M-V.", "With its dipole of 2.7 D in ωB97M-V, the neutral may hold an electron very weakly at its own structure, farther out than these bases reach."]}, "breaking": {"a_threshold_is": "The least energy that an electron has to bring, for two parts at rest in their lowest forms. An ion can appear later than that, since no barrier or rate of breaking is calculated, and attachment happens only at the molecule's resonances, which aren't calculated either. A negative threshold means that the step gives out energy. To break a bond into neutrals or an ion pair, an electron usually has to excite the molecule first, which can take several eV more than the energy given. Only the breaks that are listed were calculated, and another, such as one within a ligand or the loss of H2 or HX, may need less.", "breaks": [{"parts": [{"species": "C", "name": "carbon atom", "spins": {"C": "triplet", "C⁺": "doublet", "C⁻": "quartet"}, "in_ωB97M-V_eV": {"adiabatic ionisation energy": 11.3, "adiabatic electron affinity": 1.32}}, {"species": "OH", "name": "hydroxyl radical", "spins": {"OH": "doublet", "OH⁺": "triplet", "OH⁻": "singlet"}, "in_ωB97M-V_eV": {"adiabatic ionisation energy": 12.98, "adiabatic electron affinity": 1.7}}], "thresholds": [{"bond dissociation energy at 0 K": "C(OH) → C + OH", "eV": {"ωB97M-V": 5.58, "PBE0-D3(BJ)": 5.64, "r²SCAN-D4": 5.56, "B2GP-PLYP-D3(BJ)": 5.44, "CCSD(T)": 5.44}, "agreement": "They agree on its sign, and span 0.20 eV (4% of ωB97M-V's).", "of_which_eV": {"zero-point": -0.14, "spin–orbit": 0.0}}, {"dissociative ionisation": "e⁻ + C(OH) → C⁺ + OH + 2 e⁻", "eV": {"ωB97M-V": 16.89, "PBE0-D3(BJ)": 17.15, "r²SCAN-D4": 17.22, "B2GP-PLYP-D3(BJ)": 16.77, "CCSD(T)": 16.64}, "agreement": "They agree on its sign, and span 0.58 eV (3% of ωB97M-V's).", "of_which_eV": {"zero-point": -0.14, "spin–orbit": 0.0}, "dissociation_energy_of_C(OH)⁺_into_these_in_ωB97M-V_eV": 8.98}, {"dissociative ionisation": "e⁻ + C(OH) → C + OH⁺ + 2 e⁻", "eV": {"ωB97M-V": 18.56, "PBE0-D3(BJ)": 18.59, "r²SCAN-D4": 18.55, "B2GP-PLYP-D3(BJ)": 18.37, "CCSD(T)": 18.36}, "agreement": "They agree on its sign, and span 0.23 eV (1% of ωB97M-V's).", "of_which_eV": {"zero-point": -0.18, "spin–orbit": 0.0}, "dissociation_energy_of_C(OH)⁺_into_these_in_ωB97M-V_eV": 10.65}, {"dissociative attachment": "e⁻ + C(OH) → C⁻ + OH", "eV": {"ωB97M-V": 4.26, "PBE0-D3(BJ)": 4.23, "r²SCAN-D4": 4.07, "B2GP-PLYP-D3(BJ)": 4.27, "CCSD(T)": 4.2}, "agreement": "They agree on its sign, and span 0.20 eV (5% of ωB97M-V's).", "of_which_eV": {"zero-point": -0.14, "spin–orbit": 0.0}}, {"dissociative attachment": "e⁻ + C(OH) → C + OH⁻", "eV": {"ωB97M-V": 3.88, "PBE0-D3(BJ)": 4.06, "r²SCAN-D4": 3.95, "B2GP-PLYP-D3(BJ)": 3.71, "CCSD(T)": 3.66}, "agreement": "They agree on its sign, and span 0.40 eV (10% of ωB97M-V's).", "of_which_eV": {"zero-point": -0.14, "spin–orbit": 0.0}}, {"ion pair": "e⁻ + C(OH) → C⁺ + OH⁻ + e⁻", "eV": {"ωB97M-V": 15.18, "PBE0-D3(BJ)": 15.57, "r²SCAN-D4": 15.61, "B2GP-PLYP-D3(BJ)": 15.03, "CCSD(T)": 14.86}, "agreement": "They agree on its sign, and span 0.75 eV (5% of ωB97M-V's).", "of_which_eV": {"zero-point": -0.14, "spin–orbit": 0.0}}]}], "notes": ["In ωB97M-V the lowest dissociative ionisation here is e⁻ + C(OH) → C⁺ + OH + 2 e⁻, at 16.89 eV. It's the lowest in the other methods too.", "In ωB97M-V the lowest dissociative attachment here is e⁻ + C(OH) → C + OH⁻, at 3.88 eV. It's the lowest in the other methods too."]}, "structures": [{"species": "C(OH)", "spin": "doublet", "⟨S²⟩_in_ωB97M-V": 0.75, "spins_relaxed": ["doublet", "quartet"], "starts_relaxed": {"by the learned potential": 18, "by DFT": 6}, "in_ωB97X-D3(BJ)": {"parts": [{"part": "C", "count": 1, "Hirshfeld_charge_e": -0.1, "Hirshfeld_spin": 0.83}, {"part": "OH", "count": 1, "distances_Å": {"C–O": 1.273}, "Hirshfeld_charge_e": 0.1, "Hirshfeld_spin": 0.17}], "zero_point_energy_eV": 0.375, "harmonic_wavenumbers_cm⁻¹": "1145 1423 3479", "atoms_Å": "C 0.000 0.000 0.000; O -0.574 0.186 -1.120; H -0.105 0.819 -1.705"}}, {"species": "C(OH)⁺", "spin": "singlet", "starts_relaxed": {"by the learned potential": 18, "by DFT": 5}, "in_ωB97X-D3(BJ)": {"parts": [{"part": "C", "count": 1, "Hirshfeld_charge_e": 0.48}, {"part": "OH", "count": 1, "distances_Å": {"C–O": 1.155}, "Hirshfeld_charge_e": 0.52}], "zero_point_energy_eV": 0.359, "harmonic_wavenumbers_cm⁻¹": "167 175 1987 3461", "atoms_Å": "C 0.000 0.000 0.000; O -0.057 0.507 -1.036; H -0.100 0.950 -1.925"}}], "run_times": ["search over shapes, conformers and spins, with the learned potential OrbMol-v2 (3 atoms): 11 s on 4 vCPUs (AMD EPYC).", "ωB97X-D3(BJ) relaxations of a neutral species, with its vibrations, and its single points in four functionals and with spin–orbit coupling, and its ions at that structure, its Hartree–Fock orbitals and its dipole in small fields, in PySCF, 3 runs (1 to 3 atoms): 17 to 39 s each on 4 vCPUs (AMD EPYC).", "CCSD(T) in a quadruple-zeta basis, in PySCF, 8 runs (1 to 3 atoms): 6 to 16 s each on 4 vCPUs (AMD EPYC).", "search over the ions' shapes, conformers and spins, with the learned potential OrbMol-v2 (3 atoms): 17 s on 4 vCPUs (AMD EPYC).", "ωB97X-D3(BJ) relaxations of a cation, with its vibrations, and its single points in four functionals and with spin–orbit coupling, in PySCF, 3 runs (1 to 3 atoms): 10 to 27 s each on 4 vCPUs (AMD EPYC).", "ωB97X-D3(BJ) relaxations of an anion, in PySCF (3 atoms): 68 s on 4 vCPUs (AMD EPYC).", "ωB97X-D3(BJ) relaxations of an anion, with its vibrations, and its single points in four functionals and with spin–orbit coupling, in PySCF, 2 runs (1 to 2 atoms): 12 to 16 s each on 4 vCPUs (AMD EPYC)."]}